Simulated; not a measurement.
{"formula": "Y3Ni4Cu2", "space_group": "C2/m", "property": "electric field gradients and quadrupole couplings", "method": {"name": "r²SCAN", "program": "our DFT code", "known_error": "In our tests on 74 crystals, 83 quadrupole couplings of various elements lay typically 10% from the measured ones, and within 25% four times in five, though small ones can be far off."}, "notes": ["The gradients are for atoms at rest. Vzz is the tensor's principal value of largest size. A coupling is the size of eQVzz/h, for the isotope's tabulated quadrupole moment Q (Stone, IAEA, INDC(NDS)-0833, 2021). A site's number counts its element's sites in the structure's order."], "caution": "Some of these results are doubtful; see the notes after them.", "structure": {"cell": {"a": 9.49, "b": 4.085, "c": 8.002, "beta": 100.94}, "sites": [["Y", "2a", 0, 0, 0], ["Y", "4i", 0.3797, 0, 0.6258], ["Ni", "4i", 0.0879, 0, 0.6338], ["Ni", "4i", 0.2676, 0, 0.9199], ["Cu", "4i", 0.3095, 0, 0.229]], "relaxed_in": "r²SCAN", "starting_structure": "a calculated one from the Alexandria database"}, "values": {"sites": {"Y1": {"Vzz_1e21_V_per_m2": -7.39, "asymmetry": 0.28}, "Y2": {"Vzz_1e21_V_per_m2": 5.18, "asymmetry": 0.97}, "Ni1": {"Vzz_1e21_V_per_m2": 4.82, "asymmetry": 0.39, "isotope": "61Ni", "quadrupole_coupling_size_MHz": 18.9, "highest_NQR_line_MHz": 9.68}, "Ni2": {"Vzz_1e21_V_per_m2": 3.73, "asymmetry": 0.37, "isotope": "61Ni", "quadrupole_coupling_size_MHz": 14.6, "highest_NQR_line_MHz": 7.47}, "Cu": {"Vzz_1e21_V_per_m2": 4.95, "asymmetry": 0.48, "Vzz_axis": "at 85° to its shortest bond (to Ni)", "isotope": "63Cu", "quadrupole_coupling_size_MHz": 26.3, "highest_NQR_line_MHz": 13.7}}}, "ground_state": {"method": "r²SCAN", "program": "our DFT code", "energy_above_hull_meV_per_atom": 15, "magnetic_order": "none"}, "notes_on_the_results": {"notes": ["By Löwdin's projections, Cu's d orbitals hold 9.71 electrons, and dxy + dx²−y² − (dxz + dyz)/2 − dz² is −0.03, with z along the axis of Vzz. These counts move charge from anions to cations, so they compare only between sites with like neighbours, and to about 0.03 electron. A positive imbalance makes Vzz more positive, but uneven p orbitals, which aren't counted, often outweigh it.", "The gradient at Ni1 and Ni2 is less sure than the known error says. In our repeats of gradients over 0.3 × 10²¹ V/m² that passed our other checks, our DFT code's and VASP's sizes differed by over a quarter at 17 of 48 sites of Ni and 12 of 44 of Ir, against 4% of all others.", "At Y1, Y2, Ni1 and Ni2, a coarser mesh of k-points may change the gradient by up to a quarter, or by 0.04 × 10²¹ V/m² where it is small.", "Where the asymmetry is near 1, Vzz's sign and axis say little."]}, "run_times": {"this_property": ["Our DFT code, r²SCAN single point with electric field gradients, 2 runs (9 atoms): 54 s (1,280 k-points) and 94 s (2,880 k-points) on 16 vCPUs (Intel Xeon).", "Our DFT code, r²SCAN single point (9 atoms, 576 k-points): 50 s on 16 vCPUs (Intel Xeon).", "Together these used 53 vCPU-minutes."]}}